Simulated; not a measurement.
{"formula": "C20H20Cu5N6O14", "space_group": "P-1", "property": "electric field gradients and quadrupole couplings", "method": {"name": "r²SCAN+rVV10", "program": "dft", "known_error": "In our tests on 74 crystals, none a known magnet or with a U, 83 quadrupole couplings lay typically 10% from the measured ones, but small ones can be far off, and in four salts with nearly degenerate d orbitals Fe's Mössbauer splittings were mostly 1.6 to 3 times too large."}, "notes": ["The gradients are for atoms at rest. Vzz is the tensor's principal value of largest size. A coupling is the size of eQVzz/h, for the isotope's tabulated quadrupole moment Q (Stone, IAEA, INDC(NDS)-0833, 2021). A site's number counts its element's sites in the structure's order.", "The gradients are those of the magnetic state, whose order, uneven filling of the orbitals or slight distortion can give a site a gradient or an asymmetry that the structure's symmetry forbids. Where it makes a site's atoms differ, the largest is given. An NQR line leaves out the hyperfine field of that order, which would split it.", "Our tests had no ²H, and no ¹⁴N in a molecule. Where water or a CH₃, NH₃ or NH₄ group turns, a measured coupling is an average, and can be far smaller.", "The remaining notes are on the crystal's structure and ground state.", "r²SCAN binds monovalent Cu in oxides too weakly against divalent Cu and the metal, by about 0.1 eV for each Cu atom in our test against measurement. So it makes Cu₂O unstable against CuO and Cu, though the real one is stable.", "Without a U, the gap in r²SCAN+rVV10 of a compound with moments on an open d shell can be several times too narrow.", "r²SCAN+rVV10 can choose the wrong magnetic order, or give one to a crystal that really has none."], "caution": "Some of these results are doubtful; see the notes after them.", "structure": {"cell": {"a": 8.267, "b": 8.166, "c": 10.127, "alpha": 114.1, "beta": 94.03, "gamma": 94.68}, "sites": [["Cu", "1a", 0, 0, 0], ["Cu", "2i", 0.2121, 0.2581, 0.8753], ["Cu", "2i", 0.3837, 0.6535, 0.0124], ["C", "2i", 0.0093, 0.7132, 0.6637], ["C", "2i", 0.0336, 0.416, 0.284], ["C", "2i", 0.0978, 0.2607, 0.436], ["C", "2i", 0.095, 0.5398, 0.8027], ["C", "2i", 0.1888, 0.5166, 0.3282], ["C", "2i", 0.2481, 0.3664, 0.4854], ["C", "2i", 0.258, 0.6369, 0.2616], ["C", "2i", 0.2932, 0.493, 0.4314], ["C", "2i", 0.3372, 0.07, 0.1735], ["C", "2i", 0.4863, 0.1598, 0.1733], ["O", "2i", 0.0125, 0.1338, 0.8836], ["O", "2i", 0.0923, 0.3749, 0.7768], ["O", "2i", 0.1996, 0.6686, 0.8875], ["O", "2i", 0.2301, 0.5784, 0.1229], ["O", "2i", 0.3319, 0.0115, 0.6307], ["O", "2i", 0.3497, 0.7783, 0.341], ["O", "2i", 0.4268, 0.3656, 0.8708], ["N", "2i", 0.2336, 0.0811, 0.0698], ["N", "2i", 0.3146, 0.1709, 0.0081], ["N", "2i", 0.4671, 0.2207, 0.069], ["H", "2i", 0.0629, 0.1609, 0.477], ["H", "2i", 0.0724, 0.7883, 0.1051], ["H", "2i", 0.1291, 0.791, 0.6984], ["H", "2i", 0.321, 0.9222, 0.5296], ["H", "2i", 0.2992, 0.0037, 0.2409], ["H", "2i", 0.3307, 0.3477, 0.5649], ["H", "2i", 0.4111, 0.5744, 0.4677], ["H", "2i", 0.3987, 0.8202, 0.7622], ["H", "2i", 0.4447, 0.0651, 0.6478], ["H", "2i", 0.4492, 0.3354, 0.7718]], "relaxed_in": "r²SCAN+rVV10", "starting_structure": "a measured one from the Crystallography Open Database"}, "values": {"sites": {"Cu1": {"Vzz_1e21_V_per_m2": -4.17, "asymmetry": 0.18, "Vzz_axis": "at 87° to its shortest bond (to O)", "isotope": "63Cu", "quadrupole_coupling_size_MHz": 22.2, "highest_NQR_line_MHz": 11.2}, "Cu2": {"Vzz_1e21_V_per_m2": -7.26, "asymmetry": 0.19, "Vzz_axis": "at 86° to its shortest bond (to O)", "isotope": "63Cu", "quadrupole_coupling_size_MHz": 38.6, "highest_NQR_line_MHz": 19.4}, "Cu3": {"Vzz_1e21_V_per_m2": -12.4, "asymmetry": 0.42, "Vzz_axis": "at 85° to its shortest bond (to O)", "isotope": "63Cu", "quadrupole_coupling_size_MHz": 66.2, "highest_NQR_line_MHz": 34.0}, "C1": {"Vzz_1e21_V_per_m2": 3.26, "asymmetry": 0.14}, "C2": {"Vzz_1e21_V_per_m2": 2.23, "asymmetry": 0.56}, "C3": {"Vzz_1e21_V_per_m2": 3.32, "asymmetry": 0.02}, "C4": {"Vzz_1e21_V_per_m2": 3.56, "asymmetry": 0.52}, "C5": {"Vzz_1e21_V_per_m2": 2.29, "asymmetry": 0.52}, "C6": {"Vzz_1e21_V_per_m2": 2.97, "asymmetry": 0.2}, "C7": {"Vzz_1e21_V_per_m2": 3.78, "asymmetry": 0.4}, "C8": {"Vzz_1e21_V_per_m2": 2.96, "asymmetry": 0.14}, "C9": {"Vzz_1e21_V_per_m2": -2.27, "asymmetry": 0.29}, "C10": {"Vzz_1e21_V_per_m2": -2.31, "asymmetry": 0.31}, "O1": {"Vzz_1e21_V_per_m2": -12.0, "asymmetry": 0.71, "isotope": "17O", "quadrupole_coupling_size_MHz": 7.44, "highest_NQR_line_MHz": 2.07}, "O2": {"Vzz_1e21_V_per_m2": -10.9, "asymmetry": 0.99, "isotope": "17O", "quadrupole_coupling_size_MHz": 6.72, "highest_NQR_line_MHz": 1.78}, "O3": {"Vzz_1e21_V_per_m2": 10.6, "asymmetry": 0.92, "isotope": "17O", "quadrupole_coupling_size_MHz": 6.58, "highest_NQR_line_MHz": 1.76}, "O4": {"Vzz_1e21_V_per_m2": 10.9, "asymmetry": 0.86, "isotope": "17O", "quadrupole_coupling_size_MHz": 6.72, "highest_NQR_line_MHz": 1.82}, "O5": {"Vzz_1e21_V_per_m2": -14.6, "asymmetry": 0.78, "isotope": "17O", "quadrupole_coupling_size_MHz": 9.02, "highest_NQR_line_MHz": 2.48}, "O6": {"Vzz_1e21_V_per_m2": -13.6, "asymmetry": 0.42, "isotope": "17O", "quadrupole_coupling_size_MHz": 8.41, "highest_NQR_line_MHz": 2.44}, "O7": {"Vzz_1e21_V_per_m2": -10.4, "asymmetry": 0.94, "isotope": "17O", "quadrupole_coupling_size_MHz": 6.43, "highest_NQR_line_MHz": 1.72}, "N1": {"Vzz_1e21_V_per_m2": -5.67, "asymmetry": 0.92, "isotope": "14N", "quadrupole_coupling_size_MHz": 2.8, "highest_NQR_line_MHz": 2.75}, "N2": {"Vzz_1e21_V_per_m2": 7.18, "asymmetry": 0.39, "isotope": "14N", "quadrupole_coupling_size_MHz": 3.55, "highest_NQR_line_MHz": 3.01}, "N3": {"Vzz_1e21_V_per_m2": -5.67, "asymmetry": 0.95, "isotope": "14N", "quadrupole_coupling_size_MHz": 2.8, "highest_NQR_line_MHz": 2.76}, "H1": {"Vzz_1e21_V_per_m2": 2.88, "asymmetry": 0.05, "isotope": "2H", "quadrupole_coupling_size_MHz": 0.199, "highest_NQR_line_MHz": 0.152}, "H2": {"Vzz_1e21_V_per_m2": 4.22, "asymmetry": 0.08, "isotope": "2H", "quadrupole_coupling_size_MHz": 0.291, "highest_NQR_line_MHz": 0.224}, "H3": {"Vzz_1e21_V_per_m2": 2.86, "asymmetry": 0.05, "isotope": "2H", "quadrupole_coupling_size_MHz": 0.198, "highest_NQR_line_MHz": 0.151}, "H4": {"Vzz_1e21_V_per_m2": 3.63, "asymmetry": 0.14, "isotope": "2H", "quadrupole_coupling_size_MHz": 0.251, "highest_NQR_line_MHz": 0.197}, "H5": {"Vzz_1e21_V_per_m2": 2.87, "asymmetry": 0.08, "isotope": "2H", "quadrupole_coupling_size_MHz": 0.199, "highest_NQR_line_MHz": 0.153}, "H6": {"Vzz_1e21_V_per_m2": 2.92, "asymmetry": 0.05, "isotope": "2H", "quadrupole_coupling_size_MHz": 0.202, "highest_NQR_line_MHz": 0.154}, "H7": {"Vzz_1e21_V_per_m2": 2.89, "asymmetry": 0.06, "isotope": "2H", "quadrupole_coupling_size_MHz": 0.2, "highest_NQR_line_MHz": 0.153}, "H8": {"Vzz_1e21_V_per_m2": 2.95, "asymmetry": 0.05, "isotope": "2H", "quadrupole_coupling_size_MHz": 0.204, "highest_NQR_line_MHz": 0.156}, "H9": {"Vzz_1e21_V_per_m2": 4.02, "asymmetry": 0.12, "isotope": "2H", "quadrupole_coupling_size_MHz": 0.278, "highest_NQR_line_MHz": 0.217}, "H10": {"Vzz_1e21_V_per_m2": 4.28, "asymmetry": 0.05, "isotope": "2H", "quadrupole_coupling_size_MHz": 0.296, "highest_NQR_line_MHz": 0.226}}}, "ground_state": {"method": "r²SCAN+rVV10", "program": "dft", "energy_above_hull_meV_per_atom": 230, "magnetic_order": "ferrimagnetic", "kind_of_order_is_decided_in_this_method": false}, "notes_on_the_results": {"notes": ["By Löwdin's projections, Cu1's d orbitals hold 9.30 electrons, and dxy + dx²−y² − (dxz + dyz)/2 − dz² is −0.54, with z along the axis of Vzz; Cu2's d orbitals hold 9.28 electrons, and dxy + dx²−y² − (dxz + dyz)/2 − dz² is −0.59, with z along the axis of Vzz; Cu3's d orbitals hold 9.29 electrons, and dxy + dx²−y² − (dxz + dyz)/2 − dz² is −0.59, with z along the axis of Vzz. These counts move charge from anions to cations, so they compare only between sites with like neighbours, and to about 0.03 electron. A positive imbalance makes Vzz more positive, but uneven p orbitals, which aren't counted, often outweigh it.", "Where the asymmetry is near 1, Vzz's sign and axis say little.", "The remaining notes are on the crystal's structure and ground state.", "The magnetic order is undecided, since the lowest states are too close to rank with confidence."]}, "run_times": {"this_property": ["r²SCAN+rVV10 single point with electric field gradients (65 atoms, 80 k-points, spin-polarised): 2.7 min on 16 vCPUs (AMD EPYC).", "r²SCAN+rVV10 single point (65 atoms, 80 k-points, spin-polarised): 3.1 min on 16 vCPUs (AMD EPYC).", "Together these used 94 vCPU-minutes."]}}